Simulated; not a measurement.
{"formula": "Ba2CrMoO6", "space_group": "I4/mmm", "property": "infrared spectrum", "method": {"name": "r²SCAN+U (U = 1 eV on Cr and 2.7 eV on Mo), from the harmonic vibrations at Γ and the Born charges, with those charges from Berry phases, and with the electronic permittivity in HSE06", "program": "dft", "known_error": "In our tests of r²SCAN on 200 measured infrared and Raman lines of 41 crystals, half of the frequencies were within 1.6% and nine in ten within 7%, soft ones worst, but no intensity was compared with a measurement; none of those tests was on a magnet."}, "notes": ["In our tests HSE06's electronic permittivity was 5% below the measured one in MnO, and 7 to 25% below PBEsol+U's in four oxides.", "By symmetry, the optical modes are 2A1g + 2B1g + B2g + 3Eg, seen in Raman spectra alone; 4A2u + 5Eu, seen in infrared spectra alone; and A2g + B1u, seen in neither.", "Only a few kinds of bond are examined in naming a mode's motion, so it may also stretch others.", "The lines are at their harmonic, transverse frequencies. Stability away from Γ wasn't calculated. Intensities are areas, averaged over directions and for a mole of the formula as it's written. A relative one has the largest as 100, and is null where symmetry forbids the line. Brackets give the direction of the field that is absorbed. Only the main shares of the kinetic energy are given.", "The remaining notes are on the crystal's structure and ground state.", "The gap in r²SCAN+U may be too narrow, but a U on Mo or W can also open a gap in a crystal that is really a metal.", "r²SCAN+U can choose the wrong magnetic order, or give one to a crystal that really has none."], "structure": {"cell": {"a": 5.722, "c": 7.873}, "sites": [["Ba", "4d", 0, 0.5, 0.25], ["Cr", "2a", 0, 0, 0], ["Mo", "2b", 0, 0, 0.5], ["O", "4e", 0, 0, 0.2566], ["O", "8h", 0.2494, 0.2494, 0]], "relaxed_in": "r²SCAN+U (U = 1 eV on Cr and 2.7 eV on Mo)", "starting_structure": "a calculated one from the Materials Project"}, "values": {"infrared_active_lines": 9, "strongest_line_cm-1": 303, "its_intensity_km_per_mol": 5291, "total_intensity_km_per_mol": 14435, "highest_polar_longitudinal_frequency_cm-1": 740, "lines": [{"frequency_cm-1": 131, "symmetry": "Eg", "relative_intensity": null, "raman_active": true, "kinetic_energy": "Ba 100%"}, {"frequency_cm-1": 132, "symmetry": "B1g", "relative_intensity": null, "raman_active": true, "kinetic_energy": "Ba 100%"}, {"frequency_cm-1": 154, "symmetry": "A2u (∥ c)", "relative_intensity": 4, "raman_active": false, "kinetic_energy": "Ba 47%, Mo 22%, O 19%"}, {"frequency_cm-1": 165, "symmetry": "Eu (⊥ c)", "relative_intensity": 7, "raman_active": false, "kinetic_energy": "Ba 47%, Mo 22%, O 20%"}, {"frequency_cm-1": 179, "symmetry": "A2g", "relative_intensity": null, "raman_active": false, "kinetic_energy": "O 100%"}, {"frequency_cm-1": 180, "symmetry": "Eg", "relative_intensity": null, "raman_active": true, "kinetic_energy": "O 100%"}, {"frequency_cm-1": 303, "symmetry": "Eu (⊥ c)", "relative_intensity": 100, "raman_active": false, "kinetic_energy": "O 73%, Cr 19%"}, {"frequency_cm-1": 306, "symmetry": "B1u", "relative_intensity": null, "raman_active": false, "kinetic_energy": "O 100%"}, {"frequency_cm-1": 313, "symmetry": "A2u (∥ c)", "relative_intensity": 50, "raman_active": false, "kinetic_energy": "Cr 49%, O 49%", "motion": "stretches Cr–O"}, {"frequency_cm-1": 319, "symmetry": "Eu (⊥ c)", "relative_intensity": 29, "raman_active": false, "kinetic_energy": "O 73%, Cr 27%"}, {"frequency_cm-1": 329, "symmetry": "Eu (⊥ c)", "relative_intensity": 11, "raman_active": false, "kinetic_energy": "Mo 51%, Cr 32%, O 17%"}, {"frequency_cm-1": 345, "symmetry": "A2u (∥ c)", "relative_intensity": 7, "raman_active": false, "kinetic_energy": "Mo 50%, Cr 28%, O 22%"}, {"frequency_cm-1": 374, "symmetry": "B1g", "relative_intensity": null, "raman_active": true, "kinetic_energy": "O 100%"}, {"frequency_cm-1": 389, "symmetry": "Eg", "relative_intensity": null, "raman_active": true, "kinetic_energy": "O 100%"}, {"frequency_cm-1": 480, "symmetry": "Eu (⊥ c)", "relative_intensity": 31, "raman_active": false, "kinetic_energy": "O 99%", "motion": "stretches Mo–O and Cr–O"}, {"frequency_cm-1": 540, "symmetry": "A2u (∥ c)", "relative_intensity": 34, "raman_active": false, "kinetic_energy": "O 92%", "motion": "stretches Mo–O"}, {"frequency_cm-1": 544, "symmetry": "B2g", "relative_intensity": null, "raman_active": true, "kinetic_energy": "O 100%", "motion": "stretches Mo–O and Cr–O"}, {"frequency_cm-1": 550, "symmetry": "A1g", "relative_intensity": null, "raman_active": true, "kinetic_energy": "O 100%", "motion": "stretches Mo–O and Cr–O"}, {"frequency_cm-1": 759, "symmetry": "A1g", "relative_intensity": null, "raman_active": true, "kinetic_energy": "O 100%", "motion": "stretches Mo–O and Cr–O"}]}, "ground_state": {"method": "r²SCAN+U", "program": "dft", "energy_above_hull_meV_per_atom": 14, "magnetic_order": "antiferromagnetic"}, "notes_on_the_results": {"notes": ["The Born charges, as means over directions and each element's atoms, are 2.82 for Ba, 4.34 for Cr, 7.21 for Mo and −2.86 for O. A line's dipole needn't follow from the mean Born charges, since their principal values run from −5.05 to −1.76 for O."]}, "run_times": {"this_property": ["r²SCAN+U finite-difference Γ-point phonons with their ground state (20 atoms, 96 k-points, spin-polarised): 3.2 min on 16 vCPUs (AMD EPYC).", "r²SCAN+U single point with Berry-phase polarisation, 13 runs (20 atoms, 245 k-points, spin-polarised): 10 to 80 s each on 16 vCPUs (AMD EPYC), summing to 7.1 min.", "HSE06 single point (20 atoms, 36 k-points, spin-polarised): 3.1 min on 16 vCPUs (AMD EPYC).", "HSE06 DFPT permittivity and Born charges with their ground state (20 atoms, 36 k-points, further k-points of its own for the field's response, spin-polarised): 2.9 min on 32 vCPUs (AMD EPYC).", "Together these used 5.1 vCPU-hours."]}}